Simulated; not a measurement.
{"formula": "CrMo2Se2S4", "space_group": "R3m", "property": "Bader charges", "method": {"name": "r²SCAN+rVV10, with Bader's analysis of the density", "program": "our DFT code", "known_error": "In our tests on over 100 crystals, our DFT code's and VASP's mean charges of an element differed by 0.01 e in the median, and by about 0.3 e at most, in perchlorates, where our DFT code's match a calculation with all the electrons."}, "notes": ["A Bader charge is not an oxidation state: in a salt it's usually smaller, and in an alloy it also counts how the atoms share the space.", "Our own script averages the atoms' charges, and gives any maximum of the density on a bond between two like atoms of a non-metal or metalloid to those atoms.", "The remaining notes are on the crystal's structure and ground state.", "r²SCAN+rVV10 can choose the wrong magnetic order, or give one to a crystal that really has none."], "caution": "The crystal's structure or ground state is in some doubt; see the notes after the results.", "values": {"mean_charges_e": {"Cr": 1.1, "Mo": 1.32, "Se": -0.54, "S": -0.66}, "mean_basin_volumes_Å3": {"Cr": 9.8, "Mo": 12.5, "Se": 24.0, "S": 21.3}}, "structure": {"cell": {"a": 3.203, "c": 56.737}, "sites": [["Cr", "3a", 0, 0, 0], ["Mo", "3a", 0, 0, 0.2213], ["Mo", "3a", 0, 0, 0.4454], ["Se", "3a", 0, 0, 0.3052], ["Se", "3a", 0, 0, 0.3615], ["S", "3a", 0, 0, 0.0849], ["S", "3a", 0, 0, 0.1394], ["S", "3a", 0, 0, 0.5274], ["S", "3a", 0, 0, 0.5819]], "relaxed_in": "r²SCAN+rVV10", "starting_structure": "a calculated one from the Alexandria database"}, "ground_state": {"method": "r²SCAN+rVV10", "program": "our DFT code", "energy_above_hull_meV_per_atom": 62, "magnetic_order": "antiferromagnetic"}, "notes_on_the_results": {"notes": ["The remaining notes are on the crystal's structure and ground state.", "The crystal's relaxation began in space group P3m1 with 9 atoms in the primitive cell, and didn't keep that symmetry.", "Calculated moments can open a gap as narrow as this crystal's in one that is really a metal, as r²SCAN's do in TaSe₂, though a real gap may also be wider."]}, "run_times": {"this_property": ["Our DFT code, r²SCAN+rVV10 single point with Bader charges (36 atoms, 60 k-points, spin-polarised): 3.3 min on 16 vCPUs (AMD EPYC)."]}}